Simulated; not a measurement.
{"formula": "Mg2SeS", "space_group": "P3m1", "property": "spontaneous polarisation and its reversal", "method": {"name": "r²SCAN, by the Berry phase along a path from a relaxed non-polar structure, at 0 K", "program": "The DFT code, with our own scripts for that structure, the path, the branch and the barrier", "known_error": "In our tests on 22 ferroelectric phases, the polarisation at 0 K was typically 28% from the one measured at finite temperature and usually too high, by half or more in all five with barriers under 5 meV per atom. At worst it was 6.6 times the measured one in SrBi₂Ta₂O₉ and 3.5 times in Sn₂P₂S₆, or 1.9 and 2.3 times other published values, which we took up only after seeing those misses. No measurement tests the barrier or the field."}, "notes": ["The polarisation is the change from the reference, a non-polar structure halfway to the reversed crystal, on the one branch that the Berry phase follows over 6 points of a path from there to the crystal, which are interpolated and not relaxed. It is the charge that this route carries, and one that moves other atoms, or turns whole molecules, can give another size or the opposite sign.", "The reference was relaxed with its symmetry held, and is given with its own axes, origin and order of sites.", "The shifts of the crystal's sites run from the reference to the crystal, and are measured from the mean of the S atoms.", "The ideal field comes from the path's steepest slope of the energy against the polarisation, with the whole crystal turning over at once. Real crystals switch at far lower fields, by moving the walls between domains, if they don't break down first.", "Beside a near reference, a far one is taken for the top of the polar well only where a firm path with a low barrier leads to it.", "The remaining notes are on the crystal's structure and ground state.", "The gap in r²SCAN is typically 20 to 30% too narrow, by our tests."], "caution": "Some of these results are doubtful; see the notes after them.", "structure": {"cell": {"a": 4.123, "c": 6.64}, "sites": [["Mg", "1a", 0, 0, 0], ["Mg", "1b", "1/3", "2/3", 0.4769], ["Se", "1a", 0, 0, 0.6111], ["S", "1b", "1/3", "2/3", 0.1073]], "relaxed_in": "r²SCAN", "starting_structure": "a calculated one from the Open Quantum Materials Database"}, "values": {"spontaneous_polarisation_μC_per_cm2": 52.2, "switching_barrier_upper_bound_meV_per_atom": 53.1, "polar_well_depth_upper_bound_meV_per_atom": 47.0, "ideal_switching_field_upper_bound_MV_per_cm": 22.0, "its_components_along_the_axes_μC_per_cm2": {"c": -52.2}, "quanta_between_branches_μC_per_cm2": {"c": 109}, "shifts_along_the_polarisation_Å": {"Mg1": 0.71, "Mg2": 0.87, "Se": -0.03, "S": 0.0}, "reference_band_gap_eV": 3.13, "reference_energy_above_the_crystal_meV_per_atom": 47.0, "reference_structure": {"space_group": "P-6m2", "cell": {"a": 4.403, "c": 5.445}, "sites": [["Mg", "1a", 0, 0, 0], ["Mg", "1d", "1/3", "2/3", 0.5], ["Se", "1b", 0, 0, 0.5], ["S", "1c", "1/3", "2/3", 0]]}}, "ground_state": {"method": "r²SCAN", "program": "dft", "energy_above_hull_meV_per_atom": 21, "magnetic_order": "none"}, "notes_on_the_results": {"notes": ["The path has a hump, 63% of the way from the crystal to the reference. It may be far smaller or absent on a better path, and another route could be easier. Without the hump, the barrier would be the reference's own height.", "The path has a gap at every point that was calculated.", "The search went on to far references, which take a large shear, or a shift of over 1.2 Å for some atom or 0.56 Å as a root mean square. Their paths' values are printed only for comparison, since a real crystal may well not switch by so long a route.", "A far one, in space group P4/mmm, lies 6.5 meV per atom above the crystal. Its unrelaxed path's barrier is 123 meV per atom, and it carries 52.2 μC/cm².", "A far one, in space group R-3m, lies 1.9 meV per atom below the crystal. Its unrelaxed path's barrier is 401 meV per atom from the crystal's side and 403 from that lower structure's, and it carries 56.6 μC/cm².", "A far reference lies below the crystal, so the crystal is at best metastable."]}, "run_times": {"this_property": ["r²SCAN relaxation, 6 runs (4 atoms): from 5 s (108 k-points, 4 steps) to 15 s (108 k-points, 14 steps) on 4 vCPUs (AMD EPYC), summing to 54 s.", "r²SCAN single point, 3 runs (4 atoms): from 6 s (490 k-points) to 8 s (567 k-points) on 4 vCPUs (AMD EPYC), summing to 20 s.", "r²SCAN single point with band energies, 6 runs (4 atoms): from 3 s (108 k-points, bands at 8 k-points) to 9 s (5×5×5 k-mesh, bands at 78 k-points) on 4 vCPUs (AMD EPYC), summing to 30 s.", "r²SCAN single point with Berry-phase polarisation, 26 runs (4 atoms): from 4 s (245 k-points) to 27 s (7×7×7 k-mesh) on 4 vCPUs (AMD EPYC), summing to 5.7 min.", "The learned potential PET-OMat, screening of polarisation-switching paths (4 atoms, 2 paths): 16 s on 4 vCPUs (AMD EPYC).", "Together these used 31 vCPU-minutes."]}}